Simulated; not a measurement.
{"formula": "ZnO", "space_group": "P6_3mc", "property": "the optical frequencies, with the atoms that move in each", "method": {"name": "lattice dynamics at Γ, starting from the crystal as relaxed in PBE+D3", "program": "our DFT code", "run_in": "PBE+D3", "as_run": ["Our DFT code calculated the vibrations at Γ by perturbation theory in PBE+D3, for the relaxed crystal."], "in_general": "The harmonic frequencies at the zone centre of the primitive cell are calculated in the ground state's own method and magnetic order, for a metal or an insulator. They leave out the longitudinal shift, anharmonicity and the rest of the zone, so they can't show that a crystal is stable. Against 15 or more crystals' measurements, r²SCAN's and HSE06's highest frequency was typically 2 or 3% off, more if soft. Our DFT code gives the force constants, or VASP the forces on displaced atoms, from which our own scripts take them. The scripts impose the crystal's symmetry and the acoustic sum rule, and find the modes."}, "notes": ["Our DFT code calculated the vibrations at Γ by perturbation theory in PBE+D3, for the relaxed crystal."], "structure": {"cell": {"a": 3.255, "c": 5.255}, "sites": [["Zn", "2b", "1/3", "2/3", 0], ["O", "2b", "1/3", "2/3", 0.3789]], "relaxed_in": "PBE+D3", "starting_structure": "a measured one from the Crystallography Open Database"}, "values": {"lowest_optical_vibration_at_Γ_in_cm⁻¹": 87, "highest_vibration_at_Γ_without_the_longitudinal_shift_in_cm⁻¹": 525}, "notes_on_the_results": {"notes": ["Optical vibrations at Γ in cm⁻¹, each with the element that has the largest share of its kinetic energy: 87 (×2, 86% Zn), 250 (98% Zn), 362 (80% O), 382 (×2, 80% O), 413 (×2, 86% O), 525 (98% O). In a polar crystal these are the transverse frequencies.", "Each element's frequency in cm⁻¹, if one of its atoms moved in every primitive cell, all in step, with the other atoms held, as a root mean square over sites and directions: Zn 188 and O 388. That leaves out the forces between an atom and its own copies, the nearest 3.3 Å away, so an atom that moved alone could be far faster. The root mean square of all the frequencies at Γ, with the three acoustic ones as zero, is 305 cm⁻¹."]}, "run_times": {"this_calculation": ["Our DFT code, PBE+D3 DFPT Γ-point phonons with their ground state (4 atoms, 1,008 k-points): 22 s on 4 vCPUs (Intel Xeon)."]}}